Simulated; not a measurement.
{"material": "amorphous Nb₀.₉Mg₀.₁O₂.₃₅ on GaN", "family": "amorphous insulators on GaN and silicon carbide", "design": {"channel": "GaN", "host": "Nb", "guest": "Mg", "share": 0.1, "nitrogen": 0}, "what": "one cell of amorphous Nb₀.₉Mg₀.₁O₂.₃₅", "formula": "Mg3Nb28O73", "method": "Quenched from the melt with the learned potential PET-MAD, which also gave the vibrations, and relaxed with its cell in r²SCAN (our DFT code). The gap with vibrations is from one snapshot, so its difference from the gap at rest is noisy. A gap is at Γ. It passes over one filled level for every 20 anions, and up to as many empty ones that are spread over fewer than ten atoms. The number of empty levels that are passed over is 0 in r²SCAN, 0 in HSE06, and in dielectric-dependent PBE0 0 at rest and 1 in the snapshot. So those four gaps may not all end on the same level. With no empty level passed over in each, and the same filled ones, the gaps would be 3.52, 4.54, 5.14 and 4.69 eV. Our DFT code is version 0.2.0, and VASP is version 6.6.1, in our patched build r10. PET-MAD gives forces in two ways, as the gradient of its energy and by a quicker direct prediction, which needn't agree with it. This cell was quenched with the gradient, and the glasses in the method's own check against measurements with the direct forces. The optical permittivity is from r²SCAN in VASP.", "check_against_measurements": {"summary": "Barriers for holes were compared with 18 photoemission values from three groups, mostly of simple oxides on GaN. A change of insulator within one group's values was 0.63 eV off, against 1.03 eV for predicting no change, but among the metal oxides alone it was hardly better than predicting no change. Barriers for electrons failed the same check (1.6 eV off, no better than no change), and oxynitrides, the interface's own dipole and the other properties are unchecked.", "properties": {"barrier for holes": {"bar": "missed, with an error in a change of 0.63 eV, where 0.5 was allowed and predicting no change gives 1.03", "least_change_taken_as_resolved": "0.65 eV"}}, "failed": {"barrier for electrons": "an error in a change of 1.63 eV, against a bar of 0.50 and 1.60 for predicting no change"}}, "known_limit": "Against 12 measured cases on GaN and SiC, ten of this method's conduction edges were within about 0.8 eV, as often high as low. MgO's was about 3 eV too low, and that of an oxide of Al and Ti 1.5 eV too high. So a change in the barrier for electrons between insulators was no better than predicting none.", "caveats": ["By our own rule, a cell is partly crystallised if its cations' strongest Bragg peak is over half a perfect crystal's. Glassy ones have 0.15 to 0.4 of it, and some lie between.", "The hybrid's gaps of these glasses can miss those of real films by about 2 eV either way. Silica's is 9.9 eV against a measured 8.9 (Afanas'ev and Stesmans, 2000), and MgO's barriers on GaN are 2.3 eV for holes and 0.1 for electrons, against a measured 1.2 and 2.8 (Supardan and colleagues, 2019)."], "quench_ps": 14.1, "partly_crystallised": false, "density_g_cm3": 4.092, "optical_permittivity_zz": 4.314, "gap_ev": {"r2scan": 3.523, "hse06": 4.545, "dielectric_dependent_pbe0": 5.144, "dielectric_dependent_pbe0_with_vibrations": 4.86}, "cations": {"Mg": {"anions_around": 5.333, "median_bond_angstrom": 2.062}, "Nb": {"anions_around": 5.464, "median_bond_angstrom": 1.943}}, "largest_force_left_ev_angstrom": 0.031, "structure_from_learned_potential": {"lattice_angstrom": [[11.644, 0.0, 0.0], [0.0, 11.644, 0.0], [0.0, 0.0, 11.644]], "sites_fractional": [["O", 0.8614, 0.7202, 0.479], ["O", 0.8942, 0.6793, 0.2128], ["O", 0.5174, 0.7526, 0.7011], ["O", 0.1387, 0.1484, 0.458], ["O", 0.4563, 0.8555, 0.9342], ["O", 0.0909, 0.7877, 0.5754], ["O", 0.2927, 0.8603, 0.1444], ["O", 0.3438, 0.9931, 0.7494], ["Nb", 0.9207, 0.4265, 0.6656], ["O", 0.9879, 0.2077, 0.2039], ["Nb", 0.886, 0.0811, 0.1663], ["O", 0.167, 0.2484, 0.6859], ["O", 0.6966, 0.1379, 0.5611], ["Nb", 0.0687, 0.1433, 0.5965], ["O", 0.4484, 0.913, 0.4331], ["O", 0.7713, 0.4412, 0.5742], ["Nb", 0.2204, 0.6879, 0.0763], ["O", 0.5611, 0.1067, 0.3483], ["O", 0.8056, 0.5186, 0.0484], ["O", 0.2465, 0.762, 0.7836], ["Nb", 0.3723, 0.6244, 0.7031], ["Nb", 0.3415, 0.8984, 0.3041], ["Nb", 0.2053, 0.3506, 0.8066], ["O", 0.7323, 0.1493, 0.1737], ["O", 0.9651, 0.5549, 0.5857], ["O", 0.8808, 0.9824, 0.2752], ["Nb", 0.061, 0.3012, 0.0913], ["O", 0.0586, 0.4311, 0.7726], ["O", 0.6706, 0.8922, 0.8504], ["O", 0.4393, 0.7382, 0.2798], ["Mg", 0.3987, 0.4361, 0.4648], ["O", 0.2242, 0.2412, 0.1765], ["O", 0.2391, 0.9367, 0.946], ["O", 0.2786, 0.4914, 0.7953], ["O", 0.8553, 0.8595, 0.6623], ["O", 0.6749, 0.7288, 0.1988], ["Nb", 0.2446, 0.2112, 0.3354], ["O", 0.156, 0.6031, 0.9668], ["O", 0.3678, 0.1063, 0.9897], ["Mg", 0.3435, 0.2606, 0.0525], ["O", 0.5433, 0.5466, 0.1537], ["O", 0.3569, 0.2639, 0.8047], ["O", 0.3748, 0.2755, 0.3921], ["Nb", 0.8917, 0.6198, 0.3596], ["Nb", 0.5597, 0.6429, 0.2862], ["Nb", 0.952, 0.7329, 0.6268], ["Mg", 0.1263, 0.6002, 0.8002], ["O", 0.0216, 0.0243, 0.0755], ["O", 0.9635, 0.4734, 0.3458], ["O", 0.6009, 0.7221, 0.4471], ["Nb", 0.5704, 0.7743, 0.8606], ["O", 0.3762, 0.6594, 0.0428], ["Nb", 0.4806, 0.5326, 0.0014], ["Nb", 0.7016, 0.0659, 0.919], ["O", 0.4284, 0.5185, 0.6137], ["O", 0.0378, 0.9057, 0.8462], ["O", 0.7394, 0.5521, 0.3496], ["O", 0.4681, 0.6101, 0.8458], ["O", 0.1719, 0.2942, 0.9584], ["O", 0.4611, 0.9813, 0.1887], ["O", 0.9221, 0.0653, 0.5644], ["O", 0.9277, 0.3244, 0.008], ["Nb", 0.7773, 0.6734, 0.0861], ["Nb", 0.7702, 0.3866, 0.9474], ["O", 0.2829, 0.0489, 0.3159], ["O", 0.0847, 0.7959, 0.0673], ["O", 0.6191, 0.4361, 0.9497], ["O", 0.2363, 0.8162, 0.3873], ["O", 0.5658, 0.1066, 0.8101], ["Nb", 0.9849, 0.8912, 0.9948], ["O", 0.9795, 0.6778, 0.7693], ["O", 0.858, 0.7799, 0.0021], ["O", 0.4917, 0.2377, 0.1466], ["O", 0.363, 0.7353, 0.5596], ["O", 0.6915, 0.2952, 0.3827], ["O", 0.202, 0.6059, 0.2088], ["O", 0.3824, 0.4178, 0.0115], ["Nb", 0.5742, 0.1937, 0.4832], ["O", 0.7948, 0.069, 0.7738], ["O", 0.5829, 0.0329, 0.0275], ["Nb", 0.5279, 0.8211, 0.5381], ["O", 0.2625, 0.5458, 0.4208], ["Nb", 0.6712, 0.4321, 0.4508], ["O", 0.7283, 0.2239, 0.9429], ["O", 0.1297, 0.0197, 0.6763], ["O", 0.9642, 0.2877, 0.6078], ["O", 0.1596, 0.354, 0.3701], ["O", 0.6443, 0.6791, 0.9699], ["Nb", 0.3874, 0.9611, 0.0375], ["Nb", 0.7884, 0.006, 0.6315], ["Nb", 0.1245, 0.5001, 0.3175], ["Nb", 0.4256, 0.1306, 0.7481], ["O", 0.5283, 0.5122, 0.3863], ["Nb", 0.5735, 0.1161, 0.1833], ["O", 0.0713, 0.6457, 0.395], ["O", 0.0827, 0.4366, 0.1604], ["O", 0.4557, 0.1429, 0.5904], ["O", 0.8232, 0.0051, 0.0119], ["O", 0.6438, 0.9224, 0.585], ["Nb", 0.2021, 0.9115, 0.7957], ["O", 0.2083, 0.6088, 0.6386], ["Nb", 0.2098, 0.6866, 0.4952], ["O", 0.8198, 0.4229, 0.8028], ["O", 0.5459, 0.3492, 0.5323]]}, "structure_after_r2scan": {"lattice_angstrom": [[11.532, 0.015, -0.25], [0.015, 11.417, 0.132], [-0.25, 0.132, 11.848]], "sites_fractional": [["O", 0.862, 0.7391, 0.4537], ["O", 0.9007, 0.6695, 0.2135], ["O", 0.5189, 0.7463, 0.7028], ["O", 0.1387, 0.1612, 0.4671], ["O", 0.4655, 0.8574, 0.9281], ["O", 0.0845, 0.7807, 0.5653], ["O", 0.2997, 0.8635, 0.1483], ["O", 0.3271, 0.0043, 0.7689], ["Nb", 0.9189, 0.4503, 0.666], ["O", 0.0035, 0.2077, 0.2239], ["Nb", 0.8935, 0.0941, 0.166], ["O", 0.1694, 0.2462, 0.6965], ["O", 0.6756, 0.128, 0.5752], ["Nb", 0.0647, 0.1548, 0.6009], ["O", 0.4568, 0.9099, 0.4362], ["O", 0.7563, 0.4524, 0.5963], ["Nb", 0.2188, 0.7153, 0.0625], ["O", 0.5627, 0.1057, 0.3499], ["O", 0.818, 0.5224, 0.0428], ["O", 0.2364, 0.7624, 0.7589], ["Nb", 0.3719, 0.619, 0.7042], ["Nb", 0.3483, 0.8959, 0.307], ["Nb", 0.2082, 0.3544, 0.8145], ["O", 0.7366, 0.1509, 0.1848], ["O", 0.9443, 0.5504, 0.5381], ["O", 0.9096, 0.9665, 0.2439], ["Nb", 0.0669, 0.2849, 0.0929], ["O", 0.0644, 0.4328, 0.7736], ["O", 0.6787, 0.8906, 0.8537], ["O", 0.4481, 0.7399, 0.2807], ["Mg", 0.3941, 0.4346, 0.4641], ["O", 0.2284, 0.2309, 0.179], ["O", 0.2506, 0.8895, 0.9503], ["O", 0.2771, 0.504, 0.8063], ["O", 0.8663, 0.8594, 0.661], ["O", 0.6821, 0.7221, 0.2026], ["Nb", 0.2431, 0.2079, 0.3396], ["O", 0.136, 0.6525, 0.9485], ["O", 0.3518, 0.0982, 0.9953], ["Mg", 0.3416, 0.2564, 0.0589], ["O", 0.5377, 0.5442, 0.1585], ["O", 0.3657, 0.2765, 0.803], ["O", 0.383, 0.2609, 0.3976], ["Nb", 0.8953, 0.6093, 0.3596], ["Nb", 0.5675, 0.6394, 0.287], ["Nb", 0.9401, 0.7314, 0.5992], ["Mg", 0.1228, 0.6062, 0.7895], ["O", 0.0224, 0.0702, 0.0525], ["O", 0.9734, 0.4673, 0.3246], ["O", 0.6046, 0.7071, 0.4556], ["Nb", 0.5746, 0.7716, 0.8609], ["O", 0.3687, 0.6603, 0.0358], ["Nb", 0.4812, 0.5314, 0.0038], ["Nb", 0.6958, 0.0639, 0.9196], ["O", 0.4241, 0.509, 0.6204], ["O", 0.037, 0.9036, 0.8595], ["O", 0.7417, 0.5424, 0.3594], ["O", 0.4706, 0.6099, 0.8495], ["O", 0.1743, 0.29, 0.9587], ["O", 0.4678, 0.9781, 0.1922], ["O", 0.9114, 0.0813, 0.5708], ["O", 0.9196, 0.3071, 0.0222], ["Nb", 0.7857, 0.6752, 0.0874], ["Nb", 0.7745, 0.3877, 0.9484], ["O", 0.2829, 0.0454, 0.3208], ["O", 0.0796, 0.8293, 0.0932], ["O", 0.621, 0.4389, 0.9559], ["O", 0.2389, 0.816, 0.3834], ["O", 0.5595, 0.1008, 0.8082], ["Nb", 0.9817, 0.9138, 0.0038], ["O", 0.9564, 0.6276, 0.7283], ["O", 0.862, 0.787, 0.0066], ["O", 0.493, 0.2379, 0.1483], ["O", 0.3637, 0.7309, 0.5595], ["O", 0.6915, 0.2889, 0.4055], ["O", 0.1941, 0.6201, 0.1901], ["O", 0.3824, 0.4138, 0.0092], ["Nb", 0.5577, 0.1893, 0.4843], ["O", 0.7985, 0.0683, 0.7826], ["O", 0.5794, 0.0333, 0.0307], ["Nb", 0.5338, 0.8094, 0.5416], ["O", 0.2693, 0.5537, 0.4095], ["Nb", 0.6656, 0.4293, 0.465], ["O", 0.7201, 0.2227, 0.9408], ["O", 0.116, 0.0192, 0.6794], ["O", 0.9636, 0.3061, 0.6158], ["O", 0.181, 0.3636, 0.3544], ["O", 0.6428, 0.6785, 0.98], ["Nb", 0.3956, 0.9546, 0.0383], ["Nb", 0.7871, 0.0101, 0.6416], ["Nb", 0.1305, 0.51, 0.2968], ["Nb", 0.4176, 0.1365, 0.7457], ["O", 0.5263, 0.5043, 0.3856], ["Nb", 0.577, 0.1145, 0.1886], ["O", 0.0744, 0.6467, 0.3833], ["O", 0.0932, 0.4279, 0.1465], ["O", 0.4396, 0.1363, 0.5914], ["O", 0.8209, 0.0108, 0.0201], ["O", 0.6517, 0.9075, 0.5931], ["Nb", 0.1934, 0.9074, 0.7978], ["O", 0.2054, 0.596, 0.6278], ["Nb", 0.2102, 0.6837, 0.4906], ["O", 0.8259, 0.4241, 0.8096], ["O", 0.5384, 0.3453, 0.5392]]}, "run_times": ["r²SCAN and HSE06 on the channel's crystal in our DFT code (4 atoms): 11 s on 16 vCPUs (Intel Xeon).", "melt and quench of the insulator on the channel with PET-MAD, 10 runs (281 atoms): 823 to 2,126 s each on 16 vCPUs (AMD EPYC, Intel Xeon).", "r²SCAN relaxation of the stack in our DFT code, 10 runs (371 atoms): 437 to 1,902 s each on 16 vCPUs (AMD EPYC, Intel Xeon).", "melt, quench and vibrations of the glass with PET-MAD, on its energy's gradient, 6 runs (104 atoms): 2,005 to 3,654 s each on 4 vCPUs (AMD EPYC, Intel Xeon).", "r²SCAN relaxation of the glass in our DFT code, 6 runs (104 atoms): 171 to 1,879 s each on 16 vCPUs (AMD EPYC, Intel Xeon).", "levels of the glass in our DFT code, once with HSE06 and twice with dielectric-dependent PBE0, 6 runs (104 atoms): 229 to 874 s each on 16 vCPUs (AMD EPYC, Intel Xeon)."]}